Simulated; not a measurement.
{"material": "amorphous In₈₇Ge₁₃ oxide", "family": "amorphous oxide semiconductors", "design": {"base": "In", "second": "Ge", "second_percent": 13, "third": null, "third_percent": 0, "fourth": null, "fourth_percent": 0}, "nominal_atomic_percent": {"Ge": 5.07, "In": 33.92, "O": 61.01}, "method": "One cell of this glass, which learned potentials quenched from the melt and DFT then relaxed. One cell's values scatter about the glass's. Springs kept the hot anions from pairing. So fast a quench leaves more disorder than a real glass has, and the composition may really crystallise or unmix. VASP then calculated the cells in r²SCAN+rVV10 at one k-point, without spin. A cell counts as relaxed if no force is over 0.15 eV/Å. A learned potential proposes how the ions follow a strain or a field, and directions in which it slides are pinned. That can leave one cell's modulus a fifth too high. The moduli are Voigt's averages, an upper bound. Neighbours are counted within 1.32 times the cation's usual distance to its three nearest anions, and their means are over the cations. The mean bond length averages each kind of bond's median. The formation energy is from the elements' crystals and molecules, whose runs had their own cutoff and k-meshes, with no correction. The electrons' responses are plain r²SCAN's. ε∞ is from our DFT code, by perturbation theory on a 3×3×3 mesh, with the cells as VASP had relaxed them. The ions' part of κ is VASP's, with Born charges from a finite field at one k-point. The spectrum is VASP's, of independent electrons on a 3×3×3 mesh, with the empty bands raised by HSE06's shift. Tauc's line is fitted where α is 30,000 to 200,000 per cm, and no gap is given where it ends well below the cells' lowest transitions. The index is at 633 nm, from our DFT code's ε∞, with that spectrum's dispersion.", "check_against_measurements": {"summary": "Against measurements on dense films and bulk glasses of oxides and oxynitrides, this method's mean error, and its root-mean-square error in a change, were: density 1% low and 5% (45 cases); Young's modulus 18% low and 21% (29 cases); index 1% high and 3% (34 cases); dielectric constant κ 3% low and 37% (76 cases); Tauc gap 13% low and 23% (31 cases, and 1 with no value). Over amorphous materials of all sorts, they were 1% high and 2% for 50 bond lengths, and 1% high and 13% for 53 coordination numbers. No formation energy or thermal conductivity was compared. Those cases had ε∞ from VASP's finite field at one k-point, so the index and κ with our DFT code's ε∞ haven't been compared with measurements.", "properties": {"density": {"bar": "met", "least_change_taken_as_resolved": "12%"}, "Young's modulus": {"bar": "missed, with an error in a change of 21% (23% among films), against a bar of 11% and 64% for predicting no change", "least_change_taken_as_resolved": "26%"}, "refractive index": {"bar": "missed, with an error in a change of 4.1% among films, against a bar of 3.5% and 19% for predicting no change", "least_change_taken_as_resolved": "7%"}, "dielectric constant κ": {"bar": "missed, with an error in a change of 37% (45% among films), against a bar of 15% and 90% for predicting no change", "least_change_taken_as_resolved": "57%"}, "mean bond length": {"bar": "missed, with an error in a change of 2.7% among films, against a bar of 2% and 22% for predicting no change", "least_change_taken_as_resolved": "4%"}, "mean coordination number": {"bar": "missed, with an error in a change of 13% (15% among films), against a bar of 10% and 69% for predicting no change", "least_change_taken_as_resolved": "17%"}}}, "atoms_in_the_cell": {"Ge": 5, "In": 34, "O": 61}, "density_g_per_cm3": 6.446, "youngs_modulus_gpa": 97.197, "mean_coordination": 5.487, "mean_bond_length_angstrom": 2.123, "formation_energy_ev_per_atom": -1.766, "static_dielectric_constant": 14.092, "refractive_index": 2.12, "bulk_modulus_gpa": 104.427, "shear_modulus_gpa": 36.136, "electronic_dielectric_constant": 4.242, "hse06_gap_between_levels_at_gamma_ev": 2.395, "failures": [], "structure_from_the_learned_potential": {"cubic_cell_side_angstrom": 11.085, "positions_angstrom": {"Ge": [[0.974, 6.977, 2.12], [7.504, 5.217, 4.385], [1.531, 3.292, 10.216], [11.021, 8.045, 5.643], [7.379, 8.811, 0.501]], "In": [[0.94, 8.743, 10.414], [3.302, 6.26, 10.401], [6.784, 5.33, 1.099], [5.105, 3.257, 5.007], [2.7, 8.844, 3.978], [4.875, 0.568, 6.951], [2.102, 3.336, 6.394], [6.105, 8.131, 5.64], [5.036, 5.696, 7.444], [9.277, 0.13, 0.947], [9.101, 7.852, 3.066], [9.554, 6.327, 10.873], [4.362, 7.985, 1.726], [8.71, 6.189, 7.359], [3.683, 8.925, 8.445], [1.117, 10.665, 6.086], [6.82, 0.526, 9.621], [1.658, 0.609, 8.833], [8.255, 10.323, 5.872], [0.742, 5.977, 8.146], [10.934, 4.794, 4.541], [9.21, 9.268, 8.553], [10.045, 1.303, 7.561], [1.1, 10.714, 2.077], [7.176, 3.128, 7.497], [8.783, 1.981, 3.783], [6.149, 10.3, 3.461], [2.893, 1.592, 3.725], [5.809, 1.973, 1.97], [3.187, 4.901, 2.283], [9.518, 3.196, 10.193], [0.398, 2.916, 2.231], [4.615, 3.133, 10.201], [4.131, 10.418, 0.012]], "O": [[4.8, 8.628, 3.871], [1.596, 7.065, 0.441], [8.531, 4.606, 0.249], [5.336, 0.963, 0.139], [10.534, 7.405, 7.198], [10.446, 6.937, 4.425], [5.955, 9.385, 1.38], [8.843, 5.041, 5.532], [10.357, 1.02, 2.489], [11.044, 10.474, 8.059], [3.946, 4.445, 6.259], [2.431, 10.1, 9.903], [9.944, 5.427, 8.986], [7.776, 9.793, 10.216], [0.834, 4.999, 6.303], [2.922, 10.597, 7.257], [5.134, 10.529, 8.805], [6.205, 6.017, 5.279], [7.005, 5.134, 7.855], [2.778, 6.991, 2.856], [0.235, 2.039, 9.536], [1.644, 8.435, 5.761], [2.11, 7.394, 8.921], [6.09, 10.312, 5.744], [8.436, 1.439, 10.708], [1.071, 5.218, 2.682], [6.968, 3.604, 3.872], [0.046, 10.377, 0.335], [0.196, 3.759, 0.271], [7.501, 7.125, 0.149], [9.193, 1.098, 5.57], [7.7, 8.942, 4.253], [7.954, 8.208, 7.094], [9.79, 3.682, 3.233], [10.299, 6.869, 1.648], [3.591, 1.844, 5.75], [0.756, 8.624, 2.86], [7.717, 6.168, 2.914], [10.316, 9.643, 5.434], [1.355, 3.059, 4.287], [6.348, 1.975, 6.053], [4.641, 5.098, 9.376], [4.287, 8.217, 10.56], [2.836, 4.257, 0.225], [8.654, 9.3, 1.621], [8.295, 11.072, 7.918], [4.172, 3.344, 3.14], [4.779, 6.012, 1.31], [1.903, 10.822, 4.152], [3.089, 9.736, 1.735], [7.495, 0.795, 2.619], [4.815, 0.77, 3.307], [4.697, 7.692, 7.117], [1.805, 4.304, 8.78], [2.826, 2.045, 9.893], [1.967, 1.566, 1.835], [5.789, 2.168, 8.715], [5.909, 3.523, 0.694], [9.047, 2.953, 8.17], [10.156, 8.068, 9.893], [0.982, 1.57, 6.906]]}}, "structure_relaxed_by_dft": {"cubic_cell_side_angstrom": 11.054, "positions_angstrom": {"Ge": [[0.967, 6.948, 2.13], [7.496, 5.199, 4.359], [1.534, 3.271, 10.192], [10.99, 8.009, 5.638], [7.354, 8.783, 0.497]], "In": [[0.939, 8.712, 10.388], [3.315, 6.242, 10.386], [6.764, 5.316, 1.104], [5.085, 3.293, 5.001], [2.687, 8.817, 3.977], [4.865, 0.583, 6.929], [2.089, 3.333, 6.41], [6.089, 8.107, 5.622], [5.031, 5.683, 7.432], [9.241, 0.134, 0.927], [9.096, 7.853, 3.064], [9.539, 6.291, 10.852], [4.341, 7.965, 1.73], [8.686, 6.165, 7.349], [3.678, 8.902, 8.421], [1.112, 10.633, 6.07], [6.803, 0.53, 9.578], [1.66, 0.597, 8.811], [8.225, 10.301, 5.855], [0.753, 5.953, 8.125], [10.902, 4.765, 4.533], [9.185, 9.235, 8.534], [10.017, 1.29, 7.547], [1.09, 10.694, 2.077], [7.177, 3.118, 7.437], [8.748, 1.98, 3.77], [6.129, 10.273, 3.447], [2.881, 1.597, 3.719], [5.791, 1.981, 1.972], [3.171, 4.877, 2.268], [9.495, 3.203, 10.142], [0.382, 2.92, 2.21], [4.616, 3.103, 10.161], [4.123, 10.399, 0.013]], "O": [[4.786, 8.596, 3.864], [1.609, 7.047, 0.455], [8.498, 4.578, 0.257], [5.326, 0.979, 0.13], [10.496, 7.387, 7.2], [10.408, 6.897, 4.421], [5.93, 9.37, 1.373], [8.818, 4.994, 5.531], [10.321, 1.024, 2.475], [11.014, 10.42, 8.047], [3.908, 4.468, 6.239], [2.429, 10.062, 9.877], [9.933, 5.389, 8.971], [7.773, 9.78, 10.193], [0.854, 5.021, 6.273], [2.921, 10.567, 7.229], [5.125, 10.499, 8.783], [6.191, 5.982, 5.272], [6.992, 5.115, 7.855], [2.762, 6.96, 2.883], [0.233, 2.011, 9.53], [1.646, 8.406, 5.764], [2.116, 7.359, 8.899], [6.062, 10.293, 5.726], [8.406, 1.453, 10.661], [1.064, 5.178, 2.675], [6.937, 3.598, 3.817], [0.045, 10.346, 0.331], [0.192, 3.781, 0.259], [7.472, 7.097, 0.129], [9.178, 1.098, 5.552], [7.678, 8.915, 4.244], [7.919, 8.182, 7.08], [9.738, 3.687, 3.211], [10.267, 6.839, 1.649], [3.587, 1.858, 5.746], [0.73, 8.603, 2.87], [7.691, 6.178, 2.903], [10.28, 9.609, 5.418], [1.33, 3.035, 4.296], [6.347, 1.978, 5.986], [4.633, 5.068, 9.351], [4.29, 8.195, 10.534], [2.825, 4.239, 0.216], [8.628, 9.281, 1.621], [8.269, 11.048, 7.895], [4.162, 3.334, 3.131], [4.754, 5.996, 1.304], [1.895, 10.796, 4.142], [3.062, 9.708, 1.724], [7.469, 0.791, 2.604], [4.771, 0.745, 3.262], [4.691, 7.673, 7.101], [1.796, 4.247, 8.718], [2.832, 2.018, 9.858], [1.959, 1.579, 1.817], [5.77, 2.16, 8.643], [5.875, 3.529, 0.695], [9.044, 2.964, 8.117], [10.122, 8.038, 9.885], [0.977, 1.564, 6.897]]}}, "run_times": ["melt and quench on the learned potential PET-MAD-S 1.6, 5 runs (100 atoms): 2,485 to 4,336 s each on 16 vCPUs (AMD EPYC, Intel Xeon).", "r²SCAN response to a field in our DFT code, 4 runs (100 atoms): 27 to 30 s each on one H100."]}